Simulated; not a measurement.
{"formula": "C5H11NO", "space_group": "P2_1/c", "property": "relaxed structure and formation energy", "method": {"name": "r²SCAN+rVV10", "program": "dft", "known_error": "On molecular and organic crystals with hydrogen in our tests, none with a Hubbard U, it put 14 formation energies 0.1 eV per atom below their measured enthalpies, and made volumes 5% too small, on average. Its competing phases and elements may have used any of our builds. Put on one zero, their energies agreed within 0.13 meV per atom in nine of ten, but about one magnetic run in fifty ended in another state."}, "notes": ["The hull is built from a list of measured and predicted phases of these elements, in the same method. Most of those were relaxed by a learned potential and then loosely by DFT, which in a few left the potential's cell as it was.", "The formation energy leaves out zero-point energy, which matters with so much hydrogen, and in our tests those of compounds rich in N–H bonds lay 0.06 to 0.19 eV per atom below their measured enthalpies.", "The cohesive energy is relative to free atoms, and not to free molecules.", "An organic compound can lie far above the hull and still keep, since its bonds change only over high barriers.", "The groups are judged by their atoms' distances, and leave out bonds to metals.", "A label such as C1 counts that element's sites, in the structure's order.", "The formation energy is relative to graphite, H₂ molecules, O₂ molecules and N₂ molecules.", "In a crystal of molecules, the gap in r²SCAN+rVV10 was typically 35 to 45% narrower than by G₀W₀ in our tests."], "values": {"formation_energy_eV_per_atom": -0.319, "energy_above_hull_meV_per_atom": 50, "cohesive_energy_eV_per_atom": 4.31, "band_gap_eV": 5.51, "gap_is_direct": false, "least_direct_gap_eV": 5.54, "density_g_per_cm3": 1.18, "volume_Å3_per_atom": 7.93, "magnetic_order": "none", "covalent_groups_of_non_metals_per_formula_unit": {"C5H11NO": 1}, "dimensions_of_bonding": 0, "is_polar": false, "nearest_neighbours_Å": {"H–N": 1.02, "C–H": 1.09, "C–O": 1.25}, "neighbours": {"C1": "3 H at 1.09 Å and 1 C at 1.52 Å", "C2, C3 and C4": "2 H at 1.10 Å (105 to 106° apart) and 2 C at 1.51 to 1.52 Å (C–C–C 111 to 114°)", "C5": "1 O at 1.25 Å, 1 N at 1.33 Å (O–C–N 122°) and 1 C at 1.51 Å", "H1, H2, H3, H4, H5, H6, H7, H8 and H9": "1 C at 1.09 to 1.10 Å", "H10 and H11": "1 N at 1.02 Å, facing 1 O at 1.84 Å (N–H···O 160 to 178°)", "O": "1 C at 1.25 Å", "N": "2 H at 1.02 Å (120° apart) and 1 C at 1.33 Å"}, "lowest_mixture_of_other_formulas": [{"formula": "CH4", "space_group": "I-43m", "share_of_atoms": 0.417, "formation_energy_eV_per_atom": -0.258, "structure_is_from": "the Materials Project"}, {"formula": "NH3·H2O", "space_group": "Pbca", "share_of_atoms": 0.389, "formation_energy_eV_per_atom": -0.675}, {"formula": "C", "share_of_atoms": 0.194}], "energy_above_that_mixture_meV_per_atom": 50}, "measured": ["Measured at 150 K: a = 11.062 Å, b = 5.829 Å, c = 9.792 Å and β = 103.51° (Kopylovich et al., Inorganic Chemistry, 2002; COD 4318476). The relaxed volume is 7.0% smaller. In the measured cell, the relaxed fractional coordinates put every atom but H within 0.23 Å of its measured place, and every H within 0.35 Å. A measured place of H is often rough, above all where it was found with X-rays, which hardly see H and put it too near the atom that it is bonded to.", "Measured: volume 8.53 Å³/atom (150 K, diffraction)."], "structure": {"cell": {"a": 10.807, "b": 5.643, "c": 9.674, "beta": 104.69}, "sites": [["C", "4e", 0.1023, 0.0159, 0.3433], ["C", "4e", 0.1428, 0.2033, 0.4591], ["C", "4e", 0.2466, 0.1321, 0.934], ["C", "4e", 0.2898, 0.5427, 0.5561], ["C", "4e", 0.3822, 0.7289, 0.5311], ["H", "4e", 0.0269, 0.5969, 0.8638], ["H", "4e", 0.0658, 0.0971, 0.2384], ["H", "4e", 0.0594, 0.1903, 0.9657], ["H", "4e", 0.1829, 0.5966, 0.8371], ["H", "4e", 0.177, 0.1171, 0.5634], ["H", "4e", 0.2105, 0.0355, 0.8336], ["H", "4e", 0.2069, 0.6365, 0.5759], ["H", "4e", 0.3287, 0.2358, 0.9214], ["H", "4e", 0.3334, 0.0504, 0.1561], ["H", "4e", 0.4058, 0.6372, 0.2335], ["H", "4e", 0.4856, 0.4849, 0.1215], ["O", "4e", 0.4119, 0.7561, 0.9151], ["N", "4e", 0.4274, 0.6197, 0.1375]], "relaxed_in": "r²SCAN+rVV10", "before_relaxation": {"source": "a measured one from the Crystallography Open Database", "space_group": "P2_1/c", "cell": {"a": 11.062, "b": 5.829, "c": 9.792, "beta": 103.51}, "sites": [["C", "4e", 0.1013, 0.0523, 0.351], ["C", "4e", 0.1471, 0.2278, 0.4662], ["C", "4e", 0.2454, 0.1104, 0.9357], ["C", "4e", 0.2916, 0.5552, 0.5558], ["C", "4e", 0.3815, 0.7356, 0.529], ["H", "4e", 0.0383, 0.5457, 0.8769], ["H", "4e", 0.0649, 0.1318, 0.2628], ["H", "4e", 0.0754, 0.1805, 0.9796], ["H", "4e", 0.1713, 0.5423, 0.8389], ["H", "4e", 0.182, 0.1458, 0.5553], ["H", "4e", 0.2099, 0.0226, 0.8491], ["H", "4e", 0.219, 0.6334, 0.5776], ["H", "4e", 0.3163, 0.2012, 0.9193], ["H", "4e", 0.3327, 0.034, 0.1399], ["H", "4e", 0.4068, 0.6373, 0.2179], ["H", "4e", 0.4811, 0.5065, 0.1219], ["O", "4e", 0.4075, 0.7443, 0.9131], ["N", "4e", 0.4291, 0.6255, 0.1356]]}}, "notes_on_the_results": {"notes": ["DFT reaches this structure both by itself and after a learned potential has taken the relaxation's first steps. No distortion of lower symmetry was looked for, except any that an order of spins or orbitals brings, so the crystal may be unstable against one.", "Its volume ends 7% smaller than in the measured structure from which it began. The calculation leaves out thermal and zero-point expansion.", "The strongest bonds, judged by their lengths, form separate C₅H₁₁ON groups, and the shortest contact between those is H–O at 1.84 Å. Between atoms other than H it is O–N at 2.82 Å.", "Learned potentials relaxed some other structures of this formula and put them higher, and DFT didn't calculate them, so one may still be lower. The nearest is in space group Fdd2, and is estimated to lie about 55 meV per atom higher.", "The relaxed crystal is itself among the listed phases, and the Materials Project or the COD lists a sample in its space group.", "No moments survive from a start with parallel spins.", "The band gap is indirect, from Γ to a point near k = (0.37, 0.27, −0.47). The least direct gap lies at a point near k = (0.4, 0.22, −0.29). Here k is in the reciprocal axes of the conventional cell."]}, "run_times": {"relaxation_and_ground_state": ["The learned potential PET-MAD, first guess at the structure, which DFT may not use (72 atoms): 31 s on 4 vCPUs (Intel Xeon).", "r²SCAN+rVV10 single point, 2 runs (72 atoms, 18 k-points, spin-polarised): 10 to 12 s each on 16 vCPUs.", "r²SCAN+rVV10 relaxation, 4 runs (72 atoms): from 16 s (72 k-points, 2 steps) to 31 s (18 k-points, 14 steps) on 16 vCPUs (Intel Xeon), summing to 95 s.", "r²SCAN+rVV10 single point with band energies, 3 runs (72 atoms, 16 k-points): from 8 s (bands at 56 k-points) to 30 s (bands at 61 k-points) on 16 vCPUs, summing to 56 s.", "Together these used 48 vCPU-minutes."]}}